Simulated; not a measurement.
{"material": "amorphous SiO₂/largely crystalline HfO₂ with an oxide layer of 75% Ge and 25% Sr", "family": "dipole layers between amorphous silica and largely crystalline hafnia", "design": {"dopant": "Ge", "codopant": "Sr", "share": 25}, "added_cations_1e14_per_cm2": {"Ge": 5.44, "Sr": 1.81}, "method": "Learned potentials made this structure. NEP89 quenched the two films, and PET-MAD relaxed them, and then, with every mass set to 25 u, melted the middle of the stack at 5000 K, held it at 3200 K for 4.5 ps, cooled it to 1400 K in 9 ps and then to 100 K, and relaxed it. r²SCAN at 500 eV (PAW, Γ point, dipole correction) then relaxed it for up to 12 steps, towards 0.12 eV/Å. Atoms tagged 0 stayed where the potentials put them, and those tagged 2 moved as one body. The undoped stacks' and crystalline oxides' values were calculated beforehand in the DFT code, with the same PAW files. A threshold shift is the vacuum step of a blank, which is the same stack with a layer of HfO₂, less this stack's.", "check_against_measurements": "This method missed its check: for six elements, differences between mean shifts were 0.32 V off, where 0.25 was allowed and predicting no change gives 0.44. That supports a large change's direction, and not its size. The other quantities are unchecked. No measured shift was compared for Ge. Measured with Sr alone, in other stacks: the most negative of five caps of unknown dose (Kirsch et al., Applied Physics Letters, 2008), whose shifts were 0.25 to 0.6 V in size (Sivasubramani et al., VLSI Symposium 2007).", "limits": "There is no silicon channel, gate metal or fixed charge, and the layer was put at the interface by hand. The potentials have no explicit long-range electrostatics. PET-MAD's energies favour large dipoles more than r²SCAN's do, so it probably exaggerates differences between layers. The slab's free faces can set its gap. The melt's height is fixed by an assumed volume for each oxide, which the added thickness mostly repeats.", "note": "This is one small glass. Its step scatters from glass to glass by 0.6 to 1.2 V, depending on the layer, so only the mean of many is a prediction. A state's shares are as the DFT code divides it among the atoms, and another division would give other shares.", "zero_of_the_shifts": "The blank only adds HfO₂ to HfO₂, which should shift nothing, yet its vacuum step lies 0.26 ± 0.05 V from that of the stack with no layer, for an unknown cause. So the zero of these shifts is unsure by about that much, and those from the blank were mostly more negative than the measured ones.", "threshold_shift_of_all_cells_V": {"mean": -0.5, "standard_error": 0.07, "cells": 128, "mean_from_the_stack_with_no_layer": -0.235}, "r2SCAN": {"vacuum_step_hafnia_less_silica_eV": -2.284, "slab_gap_eV": 3.375, "highest_filled_state_shares": {"Si": 0.04, "O": 0.95, "Hf": 0.0, "Ge": 0.0, "Sr": 0.01}, "lowest_empty_state_shares": {"Si": 0.02, "O": 0.59, "Hf": 0.21, "Ge": 0.17, "Sr": 0.02}, "threshold_shift_V": 0.684, "largest_force_left_eV_per_angstrom": 0.095, "dopants": {"Ge": {"effective_coordination_number": 3.95, "oxygen_bond_angstrom": 1.753, "share_of_its_oxygens_on_Si": 0.41, "share_of_its_oxygens_on_Hf": 0.55}, "Sr": {"effective_coordination_number": 4.85, "oxygen_bond_angstrom": 2.534, "share_of_its_oxygens_on_Si": 0.09, "share_of_its_oxygens_on_Hf": 0.82}}, "Si_O_Si_bridges": 42, "oxygens_on_one_Si": 12, "O_O_bonds": 0}, "structure_from_the_learned_potentials": {"cell_angstrom": [10.5, 10.5, 29.0], "elements": "Si Si Si Si O Si O O O O O O O O Si O Si O O O O Si Si O Si O Si Si O Si O Si O O Si O O Si Si O Si O O O Si O Si O O O O O O O O Si O O O Si O O O O O O Si O O O Si O O O O Hf Hf Hf O O Hf O Hf O Hf O O Hf O O Hf Hf O O Hf Hf O O Hf Hf O O O O Hf O O Hf O Hf O O Hf O O O O O O O Hf O O O O Hf Hf O O O O O Hf Hf O O O O O O O O Hf Hf Ge Ge O O O Ge O O O O Ge O Ge O Ge O O O Sr Sr O O", "tags": "1011010101001010100110011001000000101001000111001101111100101101010111101222222221111221111221211111112211122121212122121112112122111222121222221111111111111111111111", "positions_angstrom": [[5.019, 0.885, 11.067], [0.029, 0.477, 6.198], [4.261, 9.675, 14.997], [3.378, 2.606, 8.99], [0.359, 4.674, 5.559], [7.63, 3.901, 11.495], [9.82, 3.483, 7.581], [9.537, 0.79, 11.698], [0.684, 6.24, 7.769], [8.496, 9.251, 12.152], [0.181, 1.954, 5.547], [3.672, 9.9, 7.85], [10.412, 7.569, 9.917], [10.15, 7.222, 5.57], [4.963, 5.247, 11.217], [7.643, 7.976, 5.648], [10.365, 6.122, 9.167], [6.54, 6.491, 7.446], [8.519, 3.264, 5.278], [4.443, 9.984, 10.515], [0.784, 9.054, 11.859], [5.299, 6.483, 8.458], [2.772, 0.63, 7.249], [3.362, 5.125, 11.379], [8.129, 0.051, 11.151], [7.267, 3.893, 7.5], [9.726, 9.904, 8.719], [1.917, 4.402, 10.92], [4.418, 3.445, 7.95], [9.18, 8.419, 6.075], [9.658, 9.838, 5.399], [4.358, 3.107, 6.379], [4.987, 6.878, 5.367], [2.139, 1.494, 8.477], [8.485, 6.035, 13.349], [1.559, 10.446, 6.407], [6.466, 5.903, 17.863], [0.732, 6.16, 6.139], [6.57, 6.749, 5.858], [5.097, 8.005, 9.023], [3.713, 6.039, 6.03], [9.44, 8.628, 7.694], [3.912, 6.239, 7.634], [5.976, 4.01, 11.588], [3.93, 9.077, 9.273], [1.394, 3.536, 12.103], [8.556, 4.02, 8.455], [9.779, 0.637, 7.643], [2.733, 10.08, 14.536], [9.409, 3.085, 18.163], [2.232, 6.563, 5.637], [8.1, 3.01, 12.765], [5.462, 5.52, 9.705], [8.162, 5.037, 14.644], [8.176, 3.452, 9.989], [10.006, 9.886, 12.449], [7.074, 5.351, 5.207], [8.817, 5.601, 8.778], [8.162, 5.432, 11.894], [9.993, 3.36, 5.97], [0.685, 5.278, 10.277], [2.42, 3.697, 9.567], [3.708, 4.437, 5.682], [0.63, 9.94, 9.466], [3.584, 1.677, 6.29], [4.349, 1.324, 12.464], [7.146, 3.866, 5.876], [4.499, 1.949, 9.96], [2.586, 8.324, 9.876], [6.66, 0.727, 11.254], [1.066, 8.632, 10.308], [5.812, 2.971, 5.646], [0.623, 10.205, 16.506], [0.732, 6.63, 23.74], [7.735, 6.63, 23.733], [4.235, 0.011, 22.262], [5.984, 2.676, 23.363], [7.734, 0.013, 22.264], [5.984, 4.146, 21.97], [9.487, 6.675, 21.777], [9.484, 2.675, 23.369], [4.895, 8.691, 13.872], [0.984, 9.241, 18.568], [4.245, 0.31, 20.273], [7.833, 9.495, 18.378], [5.986, 6.674, 21.777], [9.485, 4.147, 21.978], [7.813, 4.285, 18.401], [7.02, 8.512, 16.867], [0.671, 5.434, 20.002], [7.29, 6.749, 16.14], [7.735, 5.261, 22.26], [7.73, 3.823, 23.79], [9.422, 5.593, 18.122], [0.735, 5.263, 22.265], [5.959, 6.766, 19.681], [4.276, 2.561, 19.034], [4.27, 5.688, 20.133], [2.424, 6.51, 19.53], [2.616, 1.559, 19.655], [5.473, 6.246, 15.202], [2.48, 5.04, 18.11], [2.481, 1.427, 21.78], [2.483, 9.399, 21.979], [0.646, 4.266, 17.977], [0.686, 0.258, 20.025], [5.863, 0.048, 18.232], [0.732, 0.013, 22.265], [5.986, 1.423, 21.78], [5.859, 1.488, 19.698], [2.481, 6.678, 21.782], [0.959, 2.732, 19.524], [4.234, 5.262, 22.261], [7.61, 8.028, 19.719], [4.236, 6.628, 23.735], [9.213, 1.863, 15.327], [9.484, 9.398, 21.974], [4.235, 3.821, 23.788], [4.647, 8.194, 19.149], [5.985, 9.396, 21.973], [7.664, 3.104, 14.775], [7.71, 5.503, 20.149], [9.618, 8.501, 18.3], [0.734, 1.381, 23.74], [5.775, 3.077, 14.36], [9.52, 6.925, 19.684], [2.484, 2.675, 23.365], [0.789, 7.934, 20.09], [7.733, 9.072, 23.79], [0.731, 9.073, 23.791], [7.026, 3.599, 16.699], [1.006, 2.466, 16.821], [9.501, 1.728, 19.687], [2.483, 7.926, 23.367], [4.235, 9.07, 23.789], [0.735, 3.823, 23.793], [7.822, 0.282, 20.087], [7.735, 1.38, 23.739], [9.245, 0.593, 17.959], [4.234, 1.379, 23.734], [2.484, 4.148, 21.976], [9.484, 1.426, 21.783], [5.985, 7.924, 23.363], [9.483, 7.924, 23.363], [0.088, 6.532, 15.228], [1.19, 9.448, 14.993], [2.788, 10.496, 18.282], [7.434, 7.25, 13.828], [8.401, 10.108, 9.624], [5.628, 7.137, 13.703], [1.374, 7.736, 15.124], [2.236, 7.842, 18.05], [10.432, 10.125, 13.989], [0.64, 5.035, 15.913], [4.475, 1.961, 14.086], [9.2, 7.232, 15.951], [10.213, 1.319, 16.636], [10.063, 6.376, 13.513], [4.329, 9.56, 18.111], [3.196, 2.779, 14.868], [5.313, 6.547, 12.137], [7.465, 2.764, 19.687], [4.417, 4.227, 16.57], [0.938, 3.142, 14.237], [4.255, 9.0, 16.457], [5.073, 0.569, 15.019]]}, "structure_after_r2SCAN": {"cell_angstrom": [10.5, 10.5, 29.0], "elements": "Si Si Si Si O Si O O O O O O O O Si O Si O O O O Si Si O Si O Si Si O Si O Si O O Si O O Si Si O Si O O O Si O Si O O O O O O O O Si O O O Si O O O O O O Si O O O Si O O O O Hf Hf Hf O O Hf O Hf O Hf O O Hf O O Hf Hf O O Hf Hf O O Hf Hf O O O O Hf O O Hf O Hf O O Hf O O O O O O O Hf O O O O Hf Hf O O O O O Hf Hf O O O O O O O O Hf Hf Ge Ge O O O Ge O O O O Ge O Ge O Ge O O O Sr Sr O O", "tags": "1011010101001010100110011001000000101001000111001101111100101101010111101222222221111221111221211111112211122121212122121112112122111222121222221111111111111111111111", "positions_angstrom": [[4.989, 0.842, 11.048], [0.029, 0.477, 6.198], [4.187, 9.548, 14.937], [3.381, 2.602, 8.978], [0.359, 4.674, 5.559], [7.609, 3.847, 11.458], [9.82, 3.483, 7.581], [9.472, 0.666, 11.814], [0.684, 6.24, 7.769], [8.432, 9.086, 12.057], [0.181, 1.954, 5.547], [3.672, 9.9, 7.85], [10.393, 7.558, 9.905], [10.15, 7.222, 5.57], [4.958, 5.195, 11.186], [7.643, 7.976, 5.648], [10.364, 6.112, 9.16], [6.54, 6.491, 7.446], [8.519, 3.264, 5.278], [4.4, 9.957, 10.499], [0.762, 8.982, 11.863], [5.299, 6.483, 8.458], [2.772, 0.63, 7.249], [3.362, 5.084, 11.382], [8.088, -0.033, 11.157], [7.267, 3.893, 7.5], [9.726, 9.904, 8.719], [1.913, 4.385, 10.895], [4.418, 3.445, 7.95], [9.18, 8.419, 6.075], [9.658, 9.838, 5.399], [4.358, 3.107, 6.379], [4.987, 6.878, 5.367], [2.139, 1.494, 8.477], [8.453, 5.937, 13.321], [1.559, 10.446, 6.407], [6.481, 5.726, 17.807], [0.732, 6.16, 6.139], [6.57, 6.749, 5.858], [5.094, 7.996, 9.03], [3.713, 6.039, 6.03], [9.44, 8.628, 7.694], [3.912, 6.239, 7.634], [5.956, 3.946, 11.558], [3.909, 9.053, 9.254], [1.392, 3.485, 12.053], [8.556, 4.02, 8.455], [9.779, 0.637, 7.643], [2.643, 9.882, 14.466], [9.423, 2.895, 18.124], [2.232, 6.563, 5.637], [8.097, 2.939, 12.71], [5.457, 5.491, 9.683], [8.1, 4.923, 14.592], [8.173, 3.417, 9.966], [9.923, 9.706, 12.46], [7.074, 5.351, 5.207], [8.817, 5.601, 8.778], [8.129, 5.373, 11.858], [9.993, 3.36, 5.97], [0.681, 5.272, 10.275], [2.43, 3.709, 9.537], [3.708, 4.437, 5.682], [0.618, 9.935, 9.49], [3.584, 1.677, 6.29], [4.294, 1.231, 12.447], [7.146, 3.866, 5.876], [4.49, 1.932, 9.959], [2.566, 8.292, 9.844], [6.626, 0.66, 11.265], [1.054, 8.607, 10.299], [5.812, 2.971, 5.646], [0.615, 9.998, 16.481], [0.751, 6.428, 23.684], [7.755, 6.428, 23.677], [4.254, -0.191, 22.206], [6.004, 2.474, 23.307], [7.754, -0.189, 22.208], [6.004, 3.944, 21.914], [9.506, 6.473, 21.721], [9.503, 2.473, 23.314], [4.89, 8.624, 13.804], [1.01, 9.039, 18.537], [4.264, 0.112, 20.218], [7.85, 9.304, 18.331], [6.005, 6.472, 21.721], [9.505, 3.945, 21.923], [7.83, 4.088, 18.348], [7.028, 8.375, 16.801], [0.687, 5.218, 19.952], [7.271, 6.611, 16.096], [7.754, 5.059, 22.204], [7.75, 3.621, 23.734], [9.442, 5.391, 18.081], [0.754, 5.061, 22.21], [5.978, 6.575, 19.626], [4.289, 2.377, 19.016], [4.287, 5.497, 20.08], [2.439, 6.295, 19.478], [2.638, 1.366, 19.598], [5.45, 6.15, 15.136], [2.479, 4.852, 18.042], [2.501, 1.225, 21.724], [2.503, 9.197, 21.923], [0.656, 4.06, 17.911], [0.706, 0.046, 19.976], [5.866, -0.121, 18.159], [0.752, -0.189, 22.21], [6.006, 1.222, 21.724], [5.867, 1.291, 19.642], [2.5, 6.476, 21.726], [0.966, 2.516, 19.473], [4.254, 5.06, 22.205], [7.629, 7.828, 19.661], [4.256, 6.426, 23.68], [9.222, 1.71, 15.264], [9.503, 9.196, 21.918], [4.255, 3.619, 23.732], [4.729, 8.022, 19.063], [6.005, 9.194, 21.917], [7.675, 2.967, 14.706], [7.721, 5.301, 20.095], [9.637, 8.318, 18.274], [0.753, 1.179, 23.685], [5.784, 2.914, 14.325], [9.53, 6.726, 19.626], [2.504, 2.473, 23.31], [0.81, 7.713, 20.036], [7.752, 8.87, 23.734], [0.751, 8.871, 23.735], [7.054, 3.436, 16.636], [1.009, 2.242, 16.776], [9.511, 1.535, 19.634], [2.503, 7.724, 23.311], [4.254, 8.868, 23.734], [0.754, 3.622, 23.737], [7.829, 0.078, 20.04], [7.754, 1.179, 23.684], [9.224, 0.419, 17.897], [4.253, 1.177, 23.679], [2.504, 3.946, 21.921], [9.503, 1.224, 21.727], [6.004, 7.722, 23.307], [9.503, 7.723, 23.307], [0.061, 6.322, 15.206], [1.13, 9.207, 14.967], [2.814, 10.316, 18.222], [7.434, 7.171, 13.811], [8.399, 10.136, 9.614], [5.628, 7.073, 13.658], [1.372, 7.506, 15.16], [2.311, 7.674, 18.042], [10.277, 9.802, 14.037], [0.586, 4.8, 15.854], [4.432, 1.864, 14.059], [9.198, 7.035, 15.958], [10.206, 1.115, 16.57], [10.038, 6.237, 13.494], [4.346, 9.374, 18.024], [3.176, 2.747, 14.802], [5.332, 6.494, 12.092], [7.48, 2.562, 19.628], [4.429, 4.148, 16.461], [0.908, 2.923, 14.136], [4.229, 8.822, 16.372], [4.938, 0.469, 15.027]]}, "run_times": ["melt and quench of 2 cells with the learned potential PET-MAD, 64 runs (166 atoms): 2,012 to 7,295 s each on 4 vCPUs (AMD EPYC, Intel Xeon).", "r²SCAN relaxation, 128 runs (166 atoms): 103 to 1,021 s each on 16 vCPUs (AMD EPYC, Intel Xeon).", "HSE06 single point, 4 runs (166 atoms): 735 to 802 s each on 16 vCPUs (AMD EPYC, Intel Xeon)."]}